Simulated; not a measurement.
{"formula": "Ca2Ga2Se2S3", "space_group": "P-3m1", "property": "electric field gradients and quadrupole couplings", "method": {"name": "r²SCAN+rVV10", "program": "dft", "known_error": "In our tests on 74 crystals, 83 quadrupole couplings of various elements lay typically 10% from the measured ones, and within 25% four times in five, though small ones can be far off."}, "notes": ["The gradients are for atoms at rest. Vzz is the tensor's principal value of largest size. A coupling is the size of eQVzz/h, for the isotope's tabulated quadrupole moment Q (Stone, IAEA, INDC(NDS)-0833, 2021). A site's number counts its element's sites in the structure's order.", "The remaining notes are on the crystal's structure and ground state.", "The gap in r²SCAN+rVV10 is typically 20 to 30% too narrow, by our tests."], "values": {"sites": {"Ca": {"Vzz_1e21_V_per_m2": -0.6, "asymmetry": 0.0, "isotope": "43Ca", "quadrupole_coupling_size_MHz": 0.589, "highest_NQR_line_MHz": 0.126}, "Ga": {"Vzz_1e21_V_per_m2": -7.41, "asymmetry": 0.0, "Vzz_axis": "along c (towards a neighbouring S)", "isotope": "69Ga", "quadrupole_coupling_size_MHz": 30.7, "highest_NQR_line_MHz": 15.3}, "Se": {"Vzz_1e21_V_per_m2": -19.9, "asymmetry": 0.0}, "S1": {"Vzz_1e21_V_per_m2": 0.55, "asymmetry": 0.0, "isotope": "33S", "quadrupole_coupling_size_MHz": 0.916, "highest_NQR_line_MHz": 0.458}, "S2": {"Vzz_1e21_V_per_m2": 12.7, "asymmetry": 0.0, "isotope": "33S", "quadrupole_coupling_size_MHz": 21.3, "highest_NQR_line_MHz": 10.7}}}, "structure": {"cell": {"a": 3.933, "c": 16.138}, "sites": [["Ca", "2d", "1/3", "2/3", 0.1033], ["Ga", "2d", "1/3", "2/3", 0.6662], ["Se", "2d", "1/3", "2/3", 0.3991], ["S", "1a", 0, 0, 0], ["S", "2d", "1/3", "2/3", 0.8012]], "relaxed_in": "r²SCAN+rVV10", "starting_structure": "a calculated one, made by putting other elements into a structure from the Materials Project or the Crystallography Open Database and relaxing it with the learned potential PET-OMat"}, "ground_state": {"method": "r²SCAN+rVV10", "program": "dft", "energy_above_hull_meV_per_atom": 35, "magnetic_order": "none"}, "notes_on_the_results": {"notes": ["By Löwdin's projections, Ga's p orbital along the axis of Vzz holds 0.58 electrons, and the two across it 0.54 each on average. These counts move charge from anions to cations, so they compare only between sites with like neighbours, and to about 0.03 electron. In our tests an imbalance of under 0.2 electron followed the gradient poorly."]}, "run_times": {"this_property": ["r²SCAN+rVV10 single point with electric field gradients (9 atoms, 225 k-points): 19 s on 4 vCPUs (AMD EPYC).", "r²SCAN+rVV10 single point (9 atoms, 225 k-points): 18 s on 4 vCPUs (AMD EPYC).", "Together these used 2.5 vCPU-minutes."]}}